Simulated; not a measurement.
{"formula": "Na3Tl3OsO8", "space_group": "C2/m", "property": "relaxed structure and formation energy", "method": {"name": "r²SCAN", "program": "our DFT code", "known_error": "On oxides and halides in our tests, it missed measured formation enthalpies by 0.07 eV per atom and volumes by 1% on average. Its competing phases and elements may have used any of our builds. Put on one zero, their energies agreed within 0.13 meV per atom in nine of ten, but about one magnetic run in fifty ended in another state."}, "notes": ["A learned potential took the relaxation's first steps, and DFT finished it. No distortion of lower symmetry was looked for, except any that an order of spins or orbitals brings, so the crystal may be unstable against one.", "The values with spin–orbit coupling rest on a further run, with no atom moved and the spins started along c. All the others leave it out. In our tests on six compounds, our DFT code and VASP differed by 0.01 eV per atom on average in the coupling's effect on the formation energy.", "The hull is built from a list of measured and predicted phases of these elements, in the same method. Most of those were relaxed by a learned potential and then loosely by DFT, which in a few left the potential's cell as it was.", "In our tests the cohesive energies of 22 transition metals missed by 0.4 eV per atom on average, and a compound carries its elements' errors in proportion.", "Without spin–orbit coupling, which lowers free atoms of Tl, Pb, Bi and Po, the cohesive energy is too high.", "A label such as Na1 counts that element's sites, in the structure's order.", "The formation energy is relative to bcc Na, hcp Tl, hcp Os and O₂ molecules.", "Our list of phases has no other structure of this formula, so none was compared.", "Its gap is called direct or indirect in the zone of the magnetic cell, which is twice as large as the crystal's primitive cell and folds its bands.", "The magnetic orders were compared without spin–orbit coupling, which is strong on Os, and can change which is lowest.", "r²SCAN can choose the wrong magnetic order, or give one to a crystal that really has none."], "caution": "Some of these results are doubtful; see the notes after them.", "values": {"formation_energy_eV_per_atom": -1.212, "energy_above_hull_meV_per_atom": 33, "cohesive_energy_eV_per_atom": 3.9, "band_gap_eV": 0.48, "gap_is_direct": false, "least_direct_gap_eV": 0.53, "density_g_per_cm3": 7.65, "volume_Å3_per_atom": 14.48, "magnetic_order": "antiferromagnetic", "kind_of_order_is_decided_in_this_method": true, "net_moment_μB_per_formula_unit": 0.0, "formation_energy_with_spin_orbit_eV_per_atom": -1.191, "band_gap_with_spin_orbit_eV": 0.4, "dimensions_of_bonding": 3, "is_polar": false, "nearest_neighbours_Å": {"Os–O": 1.89, "Tl–O": 2.12, "Na–O": 2.36}, "neighbours": {"Na1": "6 O (4 at 2.47 and 2 at 2.57 Å) [NaO₆ octahedron, angles 68 to 112°]", "Na2": "6 O (4 at 2.41 and 2 at 2.53 Å) [NaO₆ octahedron, angles 72 to 108°]", "Na3": "6 O at 2.36 to 2.48 Å [NaO₆ octahedron, angles 70 to 111°]", "Tl1": "6 O (2 at 2.47 and 4 at 2.49 Å)", "Tl2 and Tl3": "6 O at 2.12 to 2.46 Å", "Os": "6 O at 1.89 to 2.01 Å [OsO₆ octahedron, angles 85 to 93°]", "O1": "3 Tl (1 at 2.12 and 2 at 2.49 Å) and 3 Na (2 at 2.36 and 1 at 2.57 Å)", "O2, O3, O5 and O6": "1 Os at 1.89 to 2.01 Å, 2 Tl at 2.29 to 2.49 Å and 2 Na at 2.38 to 2.48 Å", "O4": "3 Tl (1 at 2.18 and 2 at 2.36 Å) and 3 Na (2 at 2.45 and 1 at 2.53 Å)"}, "shortest_distances_of_other_pairs_Å": {"Na–Tl": 3.28, "Na–Os": 3.33, "Na–Na": 3.33, "Tl–Os": 3.35, "Tl–Tl": 3.37}, "lowest_mixture_of_other_formulas": [{"formula": "NaTlO2", "space_group": "R-3m", "share_of_atoms": 0.48, "formation_energy_eV_per_atom": -1.212, "structure_is_from": "the Materials Project"}, {"formula": "Na2OsO4", "space_group": "Pba2", "share_of_atoms": 0.28, "formation_energy_eV_per_atom": -1.529, "structure_is_by_analogy": true}, {"formula": "Tl3OsO5", "space_group": "P3_1", "share_of_atoms": 0.24, "formation_energy_eV_per_atom": -0.978, "structure_is_by_analogy": true}], "energy_above_that_mixture_meV_per_atom": 33}, "structure": {"cell": {"a": 11.461, "b": 6.847, "c": 11.682, "beta": 108.68}, "sites": [["Na", "2a", 0, 0, 0], ["Na", "2d", 0, 0.5, 0.5], ["Na", "8j", 0.0001, 0.2478, 0.2562], ["Tl", "4e", 0.25, 0.25, 0], ["Tl", "4f", 0.25, 0.25, 0.5], ["Tl", "4i", 0.2462, 0, 0.7469], ["Os", "4i", 0.249, 0, 0.2536], ["O", "4i", 0.1293, 0, 0.856], ["O", "4i", 0.1509, 0, 0.3689], ["O", "4i", 0.3517, 0, 0.1551], ["O", "4i", 0.3596, 0, 0.6284], ["O", "8j", 0.1487, 0.2014, 0.1552], ["O", "8j", 0.1501, 0.2926, 0.639]], "relaxed_in": "r²SCAN", "before_relaxation": {"source": "a calculated one from the Alexandria database", "space_group": "R-3m", "cell": {"a": 6.923, "c": 16.58}, "sites": [["Na", "9d", 0.5, 0, 0.5], ["Tl", "9e", 0.5, 0, 0], ["Os", "3a", 0, 0, 0], ["O", "6c", 0, 0, 0.2561], ["O", "18h", 0.1346, 0.8654, 0.0661]]}}, "notes_on_the_results": {"notes": ["The crystal's relaxation began in space group R-3m with 15 atoms in the primitive cell, and didn't keep that symmetry.", "Through its 6 O, each Na shares edges with 4 Na, 4 Tl and 2 Os, and corners with 6 Tl. Through its 6 O, each Tl shares edges with 4 Na, 4 Tl and 2 Os, and corners with 6 Na. Through its 6 O, Os shares edges with 6 Na and 6 Tl.", "The pattern of the opposed spins is in doubt, since the order that was lowest in rougher runs seems to lack a change of structure by which the ground state gained.", "Against the structure on which the magnetic orders were first compared, the lowest one's relaxation strains the crystal by up to 1.3% and shifts atoms by up to 0.25 Å.", "Spin–orbit coupling changes the gap by at most a third, and on average narrows the direct gaps by under a third of the least one, so the bands are taken not to be inverted by it. Its band edges weren't searched for again with spin–orbit coupling, so its gap with that may be too wide.", "Without a U, the gap in r²SCAN of a compound with moments on an open d shell can be several times too narrow."]}, "run_times": {"relaxation_and_ground_state": ["The learned potential PET-MAD, first guess at the structure, which DFT may not use (15 atoms): 12 s on 4 vCPUs (Intel Xeon).", "Our DFT code, r²SCAN single point, 5 runs (15 atoms): from 7 s (5×5×5 k-mesh, light settings) to 17 s (128 k-points, spin-polarised, light settings) on 4 vCPUs (Intel Xeon), summing to 63 s.", "Our DFT code, r²SCAN single point, 13 runs (spin-polarised): from 8 s (15 atoms, 108 k-points, light settings) to 4.1 min (60 atoms, 128 k-points) on 16 vCPUs (Intel Xeon), summing to 11 min.", "Our DFT code, r²SCAN relaxation, 3 runs (spin-polarised): from 10 s (15 atoms, 6×6×6 k-mesh, 6 steps) to 2.9 min (60 atoms, 60 k-points, 11 steps) on 16 vCPUs, summing to 4.8 min.", "Our DFT code, r²SCAN single point with band energies, 4 runs (60 atoms, spin-polarised): from 45 s (16 k-points, bands at 12 k-points) to 3.6 min (128 k-points, bands at 42 k-points) on 16 vCPUs, summing to 9.0 min.", "Our DFT code, r²SCAN+SOC single point with band energies (60 atoms, 16 k-points, bands at 12 k-points): 2.6 min on 16 vCPUs (Intel Xeon).", "Together these used 7.3 vCPU-hours."]}}